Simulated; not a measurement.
{"material": "GaN with Ca on 4.17% of the cation sites and Sn on 4.17% of the cation sites, stress-free", "wanted": "its permittivity, stiffness and piezoelectric constants", "series": ["GaN with 2 Ca on cation sites and 2 X on cation sites, in a cell of 48 formula units, stress-free: the element X changes", "GaN with 2 X on cation sites and 2 Sn on cation sites, in a cell of 48 formula units, stress-free: the element X changes", "GaN with n Ca on cation sites and n Sn on cation sites, in a cell of 48 formula units, stress-free: the number n changes"], "method": "Plane-wave PAW DFT in our DFT code, at 0 K, in a neutral periodic cell of 48 formula units, Ga44Ca2Sn2N48, with a smooth cutoff centred at 570 eV (510 in HSE06). Structures were searched with the learned potential PET-MAD, and relaxed on the forces of r²SCAN+rVV10. The cations are in one fixed quasi-random arrangement. The cell's a and c are relaxed, and it keeps its hexagonal shape. Values in r²SCAN, PBEsol, LDA and HSE06 are each relaxed again in that functional, on its own lattice. Gaps are between the last filled and the first empty level on four k-points that include Γ, after a search for lower electronic states. Optical permittivities and Born charges are by perturbation theory, on k-points that our DFT code refines. The ions' harmonic response, the stiffness and the Berry phases are by finite differences on a shifted 2×2×2 k-mesh, and in HSE06 on those four points.", "definitions": "Permittivities are relative and at fixed strain, stiffnesses are at fixed field, and piezoelectric constants are the proper ones. All are those of one domain, with no part from moving walls, hopping defects or a change of phase. Axis 3 is c, from a cation to the anion that it bonds along c, and the tensors are averaged about it. d33f = e33/C33 and e31f = e31 − e33·C13/C33 are a clamped film's, kt² = e33²/(e33² + ε₀·ε33·C33), and the sound speed is the longitudinal one at open circuit. The effective polar frequency is that at which one vibration with all the Born charges' strength would give the ions' part of the permittivity. The shifts are means along axis 3, for a field or a strain along it, and linearity is tested only there. Coordinations are Hoppe's effective ones.", "known_errors": ["Mean errors of r²SCAN+rVV10 against measurements at room temperature, with marks that were set beforehand: undoped wurtzites' stiffness, 5% on 15 values (mark 10%); undoped wurtzites' piezoelectric constants, 17% on 6 values (mark 20%); undoped wurtzites' static permittivity, 8% on 5 values (mark 15%); d33 in wurtzite alloys other than AlScN, 57% on 4 values (mark 30%), which misses; their gain in d33, 37% on 6 changes with doping (mark 50%); wurtzites' optical permittivity, 12% on 11 values (mark 10%) and 37% on 5 changes with doping (mark 50%), which misses.", "For GaN alone, the sizes were off by these amounts: static permittivity +0 to +1% (2 values); stiffness −2 to +5% (5 values); optical permittivity +1% (1 value).", "Most alloys' measured values are films' or resonators', and laboratories differ by up to about half, so that error may not all be the method's. Strained films, GaN's piezoelectric constants and hosts other than AlN, GaN and ZnO weren't checked against measurements.", "Against denser k-meshes, in three alloys, the semilocal permittivities, stiffnesses and e33 moved by 0.2% at most, and the shears' e by under 2%.", "In 8 polar cells VASP, along our DFT code's patterns of shifts, differed on average by 12.6% in the ions' part of ε33, 1.2% in e33 and 0.3% in C33.", "In 12 nitride alloys, the standard deviation between two or three quasi-random arrangements was 0 to 8% in e33, 1 to 12% in d33f and 0 to 5% in ε33."], "phases": {"wurtzite": {"static_permittivity_33": {"r²SCAN+rVV10": 10.99, "r²SCAN": 11.08, "PBEsol": 11.69, "LDA": 11.19, "HSE06": 10.66}, "static_permittivity_11": {"r²SCAN+rVV10": 9.87, "r²SCAN": 9.93, "PBEsol": 10.49, "LDA": 10.08, "HSE06": 9.53}, "optical_permittivity_33": {"r²SCAN+rVV10": 5.69, "r²SCAN": 5.68, "PBEsol": 6.22, "LDA": 6.0, "HSE06": 5.31}, "optical_permittivity_11": {"r²SCAN+rVV10": 5.53, "r²SCAN": 5.52, "PBEsol": 6.04, "LDA": 5.84, "HSE06": 5.18}, "e33_C_per_m2": {"r²SCAN+rVV10": 0.88, "r²SCAN": 0.82, "PBEsol": 0.84, "LDA": 0.9, "HSE06": 0.85}, "e31_C_per_m2": {"r²SCAN+rVV10": -0.46, "r²SCAN": -0.42, "PBEsol": -0.44, "LDA": -0.48, "HSE06": -0.43}, "e15_C_per_m2": {"r²SCAN+rVV10": -0.33, "r²SCAN": -0.3, "PBEsol": -0.31, "LDA": -0.34, "HSE06": -0.31}, "d33_pm_per_V": {"r²SCAN+rVV10": 3.4, "r²SCAN": 3.2, "PBEsol": 3.5, "LDA": 3.5, "HSE06": 3.3}, "d31_pm_per_V": {"r²SCAN+rVV10": -1.7, "r²SCAN": -1.6, "PBEsol": -1.8, "LDA": -1.8, "HSE06": -1.6}, "d15_pm_per_V": {"r²SCAN+rVV10": -3.8, "r²SCAN": -3.4, "PBEsol": -3.8, "LDA": -3.9, "HSE06": -3.4}, "d33f_pm_per_V": {"r²SCAN+rVV10": 2.45, "r²SCAN": 2.3, "PBEsol": 2.46, "LDA": 2.48, "HSE06": 2.38}, "e31f_C_per_m2": {"r²SCAN+rVV10": -0.71, "r²SCAN": -0.65, "PBEsol": -0.68, "LDA": -0.74, "HSE06": -0.67}, "thickness_coupling_kt2_percent": {"r²SCAN+rVV10": 2.2, "r²SCAN": 1.9, "PBEsol": 2.0, "LDA": 2.2, "HSE06": 2.1}, "C33_GPa": {"r²SCAN+rVV10": 360, "r²SCAN": 356, "PBEsol": 340, "LDA": 364, "HSE06": 359}, "C11_GPa": {"r²SCAN+rVV10": 335, "r²SCAN": 332, "PBEsol": 316, "LDA": 337, "HSE06": 339}, "C12_GPa": {"r²SCAN+rVV10": 132, "r²SCAN": 128, "PBEsol": 124, "LDA": 134, "HSE06": 129}, "C13_GPa": {"r²SCAN+rVV10": 102, "r²SCAN": 98, "PBEsol": 96, "LDA": 104, "HSE06": 100}, "C44_GPa": {"r²SCAN+rVV10": 88, "r²SCAN": 89, "PBEsol": 83, "LDA": 87, "HSE06": 92}, "sound_speed_along_c_km_per_s": {"r²SCAN+rVV10": 7.82, "r²SCAN": 7.79, "PBEsol": 7.61, "LDA": 7.78, "HSE06": 7.83}, "gap_eV": {"r²SCAN+rVV10": 2.02, "r²SCAN": 2.01, "PBEsol": 1.56, "LDA": 1.77, "HSE06": 2.9}, "lattice_constants_A": {"r²SCAN+rVV10": [3.214, 5.218], "r²SCAN": [3.221, 5.229], "PBEsol": [3.219, 5.228], "LDA": [3.189, 5.182], "HSE06": [3.221, 5.221]}, "what_explains_them_in_r²SCAN+rVV10": {"c_over_a": 1.624, "mean_u": 0.3776, "least_and_most_buckling_of_a_column_A": [0.49, 0.69], "volume_per_cation_site_A3": 23.33, "density_g_per_cm3": 6.016, "by_element": {"Ga": {"coordination": 4.0, "bond_A": 1.949, "bader_charge_e": 1.66, "born_charge_11_33_e": [2.65, 2.78], "shift_against_N_pm_per_MV_per_cm": 0.24, "shift_against_N_pm_per_percent_of_strain": 0.79}, "Ca": {"coordination": 4.0, "bond_A": 2.238, "bader_charge_e": 1.44, "born_charge_11_33_e": [2.15, 2.28], "shift_against_N_pm_per_MV_per_cm": 0.26, "shift_against_N_pm_per_percent_of_strain": 2.82}, "Sn": {"coordination": 4.0, "bond_A": 2.05, "bader_charge_e": 2.04, "born_charge_11_33_e": [3.24, 3.46], "shift_against_N_pm_per_MV_per_cm": 0.31, "shift_against_N_pm_per_percent_of_strain": 1.44}, "N": {"coordination": 3.9, "bond_A": 1.956, "bader_charge_e": -1.67, "born_charge_11_33_e": [-2.65, -2.79]}}, "largest_shear_stress_that_the_held_shape_leaves_GPa": 0.2, "effective_polar_frequency_11_33_per_cm": [542, 515], "ions'_part_of_the_permittivity_33": {"linear": 5.3, "between fields of ±1 MV/cm": 5.3}, "with_the_ions_clamped": {"e33_C_per_m2": -0.84, "C33_GPa": 436}, "ions'_part_of_e33_C_per_m2": {"linear": 1.72, "between strains of ±0.5%": 1.72}}}}, "changes": {"from": "GaN, stress-free", "the wurtzite phase's static permittivity along c": {"r²SCAN+rVV10": 0.45, "r²SCAN": 0.45, "PBEsol": 0.5, "LDA": 0.49, "HSE06": 0.38, "methods_agree_on_the_sign": "yes"}, "the wurtzite phase's e33, in C/m²": {"r²SCAN+rVV10": 0.09, "r²SCAN": 0.09, "PBEsol": 0.09, "LDA": 0.09, "HSE06": 0.08, "methods_agree_on_the_sign": "yes"}, "the wurtzite phase's d33 with its plane clamped, in pm/V": {"r²SCAN+rVV10": 0.49, "r²SCAN": 0.48, "PBEsol": 0.5, "LDA": 0.5, "HSE06": 0.46, "methods_agree_on_the_sign": "yes"}, "the wurtzite phase's thickness coupling kt², in %": {"r²SCAN+rVV10": 0.6, "r²SCAN": 0.5, "PBEsol": 0.5, "LDA": 0.5, "HSE06": 0.5, "methods_agree_on_the_sign": "yes"}, "the wurtzite phase's C33, in GPa": {"r²SCAN+rVV10": -44, "r²SCAN": -43, "PBEsol": -42, "LDA": -45, "HSE06": -42, "methods_agree_on_the_sign": "yes"}}, "r²SCAN+rVV10_structure_of_the_wurtzite_phase": {"cell_A": [[9.641, 0.0, 0.0], [0.0, 11.133, 0.0], [0.0, 0.0, 10.436]], "fractional_positions": {"Ga": "0.9991 0.0017 0.0001; 0.1655 0.2503 0.9982; 0.0006 0.1670 0.2497; 0.1621 0.4153 0.2462; 0.9990 0.9993 0.4998; 0.1637 0.2512 0.5000; 0.9997 0.1672 0.7489; 0.1622 0.4165 0.7525; 0.9987 0.5000 0.9993; 0.1647 0.7497 0.9998; 0.0034 0.6658 0.2518; 0.1625 0.9163 0.2485; 0.9932 0.4998 0.5031; 0.1595 0.7531 0.5012; 0.0001 0.6652 0.7495; 0.1633 0.9166 0.7556; 0.3323 0.0001 0.9995; 0.5009 0.2486 0.0038; 0.3308 0.1710 0.2471; 0.5005 0.4118 0.2457; 0.5022 0.2453 0.4966; 0.3326 0.1606 0.7529; 0.3326 0.5004 0.0051; 0.4987 0.7503 0.9944; 0.3287 0.6702 0.2476; 0.5017 0.9202 0.2480; 0.5039 0.7536 0.5047; 0.3285 0.6716 0.7513; 0.4997 0.9171 0.7543; 0.6681 0.0004 0.9993; 0.8330 0.2487 0.9983; 0.6688 0.1648 0.2498; 0.8374 0.4119 0.2505; 0.6706 0.9974 0.4999; 0.8333 0.2473 0.5006; 0.6662 0.1602 0.7472; 0.8357 0.4162 0.7503; 0.6678 0.4983 0.9998; 0.8360 0.7521 0.9954; 0.8362 0.9219 0.2516; 0.6769 0.4991 0.5038; 0.8374 0.7535 0.5039; 0.6714 0.6686 0.7498; 0.8360 0.9179 0.7501", "Ca": "0.3351 0.0046 0.4977; 0.5017 0.4106 0.7512", "Sn": "0.3302 0.5010 0.4953; 0.6674 0.6692 0.2505", "N": "0.9993 0.0028 0.1866; 0.1633 0.2515 0.1846; 0.9998 0.1661 0.4382; 0.1531 0.4168 0.4339; 0.0004 0.0018 0.6886; 0.1672 0.2505 0.6892; 0.9997 0.1671 0.9368; 0.1663 0.4178 0.9405; 0.9979 0.5011 0.1872; 0.1647 0.7493 0.1865; 0.9969 0.6633 0.4393; 0.1460 0.9074 0.4298; 0.9996 0.4989 0.6896; 0.1625 0.7526 0.6892; 0.9997 0.6657 0.9376; 0.1634 0.9157 0.9442; 0.3319 0.0010 0.1913; 0.5028 0.2464 0.1903; 0.3304 0.1949 0.4265; 0.5117 0.4170 0.4383; 0.3299 0.9942 0.7127; 0.4987 0.2225 0.6774; 0.3332 0.1683 0.9423; 0.4991 0.4169 0.9653; 0.3315 0.5011 0.1968; 0.4927 0.7528 0.1827; 0.3336 0.6775 0.4356; 0.5233 0.9057 0.4286; 0.3126 0.5111 0.6878; 0.5002 0.7491 0.6918; 0.3317 0.6666 0.9394; 0.5018 0.9167 0.9427; 0.6694 0.9998 0.1860; 0.8340 0.2486 0.1868; 0.6697 0.1637 0.4364; 0.8348 0.4126 0.4368; 0.6690 0.9941 0.6885; 0.8320 0.2492 0.6884; 0.6665 0.1663 0.9369; 0.8335 0.4156 0.9388; 0.6705 0.4944 0.1897; 0.8420 0.7553 0.1856; 0.6703 0.6657 0.4467; 0.8350 0.9166 0.4383; 0.6881 0.5105 0.6839; 0.8371 0.7531 0.6903; 0.6681 0.6667 0.9410; 0.8342 0.9177 0.9379"}}, "run_times": ["one phase's search with PET-MAD, and its r²SCAN+rVV10 relaxations in our DFT code, 2 runs (96 atoms): 167 to 220 s each on 8 vCPUs (Intel Xeon).", "r²SCAN+rVV10 relaxations and responses to fields and strains, for 1 phase, in our DFT code (96 atoms): 7,988 s on 16 vCPUs (AMD EPYC).", "the phases relaxed again in r²SCAN, in our DFT code, with steps from PET-MAD (96 atoms): 160 s on 8 vCPUs (Intel Xeon).", "r²SCAN relaxations and responses to fields and strains, for 1 phase, in our DFT code (96 atoms): 4,823 s on 16 vCPUs (Intel Xeon).", "the phases relaxed again in PBEsol, in our DFT code, with steps from PET-MAD (96 atoms): 111 s on 8 vCPUs (Intel Xeon).", "PBEsol relaxations and responses to fields and strains, for 1 phase, in our DFT code (96 atoms): 3,523 s on 16 vCPUs (Intel Xeon).", "the phases relaxed again in LDA, in our DFT code, with steps from PET-MAD (96 atoms): 80 s on 8 vCPUs (Intel Xeon).", "LDA relaxations and responses to fields and strains, for 1 phase, in our DFT code (96 atoms): 3,369 s on 16 vCPUs (Intel Xeon).", "HSE06 relaxations and responses to fields and strains, for 1 phase, in our DFT code (96 atoms): 217 s on one H100."]}